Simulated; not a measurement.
{"formula": "Eu2Sc2Sn2O", "space_group": "I4/mmm", "property": "Mössbauer parameters", "of": {"nucleus": "151Eu"}, "method": {"name": "r²SCAN", "program": "dft", "known_error": "In our tests its isomer shifts missed 26 measured ones by 1.3 mm/s on average, of a range of 14."}, "notes": ["The parameters are for atoms at rest. Velocities are for the γ ray of 21.54 keV. The coupling is eQVzz, for the ground level's tabulated quadrupole moment Q of +903 mb (Stone, IAEA, INDC(NDS)-0833, 2021).", "The isomer shift is against EuF₃, from the density at the nucleus by a straight line that is fitted to the measured shifts of 26 sites. It spreads the shifts of Eu(II) about half as widely again as they are measured. For Eu(III) it has held only in oxides and a fluoride. Beside Cl and Br, r²SCAN left that ion partly divalent, and its shift 4 mm/s too low. We haven't compared this nucleus's calculated couplings with measured ones.", "Spin–orbit coupling is left out, which can move the gradients at and beside Eu and Sn. In our tests it moved some heavy elements' by next to nothing, and Bi's in Bi₂Se₃ by over half.", "The gradients are those of the magnetic state, whose order, uneven filling of the orbitals or slight distortion can give a site a gradient or an asymmetry that the structure's symmetry forbids.", "In a metal, Eu that is really trivalent or of intermediate valence can come out too nearly divalent, with a shift that is several mm/s too low.", "The remaining notes are on the crystal's structure and ground state.", "r²SCAN can make the volume of a compound of divalent Eu 5% too small. It also binds trivalent Eu too weakly, by about 0.6 eV for each Eu atom beyond its usual error, in our test against measurement.", "r²SCAN can choose the wrong magnetic order in a metal."], "caution": "The crystal's structure or ground state is in some doubt; see the notes after the results.", "structure": {"cell": {"a": 4.512, "c": 16.614}, "sites": [["Eu", "4e", 0, 0, 0.1667], ["Sc", "4c", 0, 0.5, 0], ["Sn", "4e", 0, 0, 0.3747], ["O", "2a", 0, 0, 0]], "relaxed_in": "r²SCAN", "starting_structure": "a guess, made by putting other elements into another crystal's structure, and relaxing or resizing it with learned potentials"}, "values": {"sites": {"Eu": {"isomer_shift_mm_per_s": -9.3, "quadrupole_coupling_mm_per_s": 4.49, "Vzz_1e21_V_per_m2": 3.57, "asymmetry": 0, "Vzz_axis": "along c (towards a neighbouring O)"}}}, "ground_state": {"method": "r²SCAN", "program": "dft", "energy_above_hull_meV_per_atom": 0, "magnetic_order": "ferromagnetic", "kind_of_order_is_decided_in_this_method": false}, "notes_on_the_results": {"notes": ["No hyperfine field is given, since in our tests at Eu and Gd its contact part was 3 to 8 times the whole measured field.", "The remaining notes are on the crystal's structure and ground state.", "The magnetic order is undecided, since the lowest states are too close to rank with confidence.", "r²SCAN puts europium's filled 4f states too high, which often closes a gap, and then makes its magnetic order unreliable. In that functional the crystal's electrons nearly fill whole bands, so the real one may well be a semiconductor.", "Spin–orbit coupling takes the ground state's density of states at the Fermi level from 0.16 to 0.37 per eV per atom."]}, "run_times": {"this_property": ["r²SCAN single point with electric field gradients, 2 runs (7 atoms, spin-polarised): 33 s (1,125 k-points) and 85 s (2,352 k-points) on 16 vCPUs (Intel Xeon)."]}}